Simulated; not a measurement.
{"formula": "HfSiO4", "space_group": "I4_1/amd", "property": "point defect", "of": {"defect": "Hf vacancy"}, "method": {"name": "HSE06 supercell at one k-point, with the atoms relaxed from where r²SCAN left them after a search in PBEsol, and corrected for its size, with r²SCAN's changes of energy in a larger supercell of 252 atoms", "program": "VASP 6.6.1, with our DFT code for the band gap and the permittivities, and pydefect 0.10.1 for the correction", "known_error": "This sort of defect wasn't checked systematically, but donors' levels deeper than 0.1 eV were 0.3 eV from measured ones on average, and anion vacancies' 0.5 eV; it binds localised holes less deeply than our study in r²SCAN, by up to 2 eV in the widest gaps; those tests had no larger supercell and no relaxation in the hybrid."}, "notes": ["The remaining notes are on the crystal's structure and ground state.", "The gap in r²SCAN is typically 20 to 30% too narrow, by our tests."], "caution": "Some of these results are doubtful; see the notes after them.", "structure": {"origin_choice": 2, "cell": {"a": 6.582, "c": 5.971}, "sites": [["Hf", "4a", 0, 0.75, 0.125], ["Si", "4b", 0, 0.25, 0.375], ["O", "16h", 0, 0.0654, 0.1949]], "relaxed_in": "r²SCAN", "starting_structure": "a measured one from the Crystallography Open Database"}, "values": {"stable_charges": null, "transition_levels": null}, "ground_state": {"method": "r²SCAN", "program": "our DFT code", "energy_above_hull_meV_per_atom": 0, "magnetic_order": "none"}, "notes_on_the_results": {"notes": ["Charges from +4 to −4 were calculated, in a supercell of 96 atoms whose images lie 11.1 Å apart. There, at one mean-value k-point, away from Γ, VASP relaxed 57 defect structures with PBEsol, and then, with r²SCAN, the best at each charge that the defect held. A relaxation stops, often at its first step in the second functional, once it is predicted to gain under 4 meV more in the first or 8 meV in the second, and that gain is counted. One that runs out of steps may have up to 50 meV left. The size correction (after Kumagai and Oba) uses a static permittivity of 11.6.", "VASP then relaxed the perfect cell and ten of the defect's structures in HSE06, on the same lattice. The perfect cell's atoms moved by up to 0.01 Å, which gained 0.01 eV, and the defect's structures were given the same moves beforehand. The valence-band top is the perfect cell's highest level, moved by r²SCAN's step from its k-point to the true top. The gap of 7.23 eV is HSE06's by our DFT code on r²SCAN's structure, less the 0.01 eV by which relaxing narrowed it at the cell's k-point. These values leave out spin–orbit coupling, which hardly changes the ground state's gap.", "With r²SCAN, VASP also relaxed the states that are stable or nearly so in a larger supercell, of 252 atoms whose images lie 14.5 Å apart, and corrected them likewise. That changed their energies by −0.23 eV at +4, +0.26 eV at +3, +0.30 eV at +2, +0.11 eV at −3 and +0.12 eV at −4. HSE06 wasn't run in that cell, and its energies at those charges are given the same changes. A still larger cell might move a level by up to as much again, either way.", "Its levels in HSE06 aren't settled, since not every run finished soundly.", "Counting from the valence-band top, the study from r²SCAN's energies, in HSE06's gap of 7.24 eV on r²SCAN's structure, has (+4/+3) at 0.09 eV; (+3/+2) at 0.71 eV; (+2/−3) unsettled at 1.05 eV; (−3/−4) at 2.52 eV. That study's energy at a charge of −3 isn't plain r²SCAN's, whose self-interaction tends to spread a carrier. The trapped hole's energy is taken from its orbital, as calculated in the same structure without that carrier. Not all of that study's levels are settled.", "These further numbers aren't settled. States at a charge of +1 and −2 aren't counted, since a carrier is held only weakly or loosely, and a distortion that wasn't calculated might trap it. If they are counted, then by HSE06's own states, at +4, +3, +2, +1, 0, −1, −2, −3 and −4, (+4/+3) lies 0.15 eV above the valence-band top, (+3/+1) lies 0.52 eV above the valence-band top, (+1/0) lies 0.91 eV above the valence-band top, (0/−3) lies 1.69 eV above the valence-band top, (−3/−4) lies 1.96 eV above the valence-band top and the uncounted state at a charge of −2 misses being stable by 0.13 eV."]}, "run_times": {"this_property": ["Our DFT code, r²SCAN single point (12 atoms, 4×4×4 k-mesh): 4 s on 4 vCPUs (AMD EPYC 9R45).", "Our DFT code, HSE06 single point with band energies (12 atoms, 45 k-points, bands at 6 k-points): 41 s on 16 vCPUs (AMD EPYC).", "Our DFT code, r²SCAN single point with band energies (12 atoms, 192 k-points, bands at 4 k-points): 10 s on 4 vCPUs (AMD EPYC).", "Our DFT code, r²SCAN DFPT Γ-point phonons, permittivity and Born charges with their ground state (12 atoms, 4×4×4 k-mesh, further k-points of its own for the field's response): 31 s on 4 vCPUs (AMD EPYC 9R45).", "pydefect, finite-size charge corrections, 70 runs: 2 to 4 s each on 4 vCPUs, summing to 3.0 min.", "Its runs, timed or not, include those on the perfect crystal, and the semilocal search for the defect's structures."]}}